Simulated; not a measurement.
{"formula": "K2CuNbS4", "space_group": "Fddd", "property": "the band gap in LAK, TASK, mTASK or HLE17, semilocal stand-ins for a hybrid", "method": {"name": "a meta-GGA made for gaps, starting from the crystal as relaxed in r²SCAN+rVV10", "program": "VASP 6.6.1", "settings": {"functional": "TASK"}, "run_in": "TASK", "in_general": "Each meta-GGA is self-consistent on the ground state's structure and magnetic order, without spin–orbit coupling. In our tests against measured gaps, mean errors for s–p semiconductors and wide-gap insulators were: TASK +0.1 and −0.5 eV, mTASK +0.4 and +0.5, LAK −0.2 and −2.4, HLE17 −0.3 and −1.7, and r²SCAN −0.6 and −2.5. All were low for oxides with empty d shells, and TASK averaged −0.7 in oxides and fluorides. VASP gives the levels, and our own scripts find the band edges. Any check in GPAW calls Libxc through a wrapper of our own for LAK and HLE17, and makes some of its PAW files afresh."}, "values": {"band_gap_in_TASK_in_eV": 2.48, "excess_of_the_least_direct_gap_over_the_band_gap_in_TASK_in_eV": 0.23}, "structure": {"origin_choice": 2, "cell": {"a": 5.525, "b": 12.969, "c": 22.868}, "sites": [["K", "16g", 0.125, 0.125, 0.446], ["Cu", "8a", 0.125, 0.125, 0.125], ["Nb", "8b", 0.125, 0.125, 0.625], ["S", "32h", 0.1196, 0.2732, 0.9313]], "relaxed_in": "r²SCAN+rVV10", "starting_structure": "a measured one from the Crystallography Open Database"}, "notes_on_the_results": {"notes": ["Band gap in TASK, by VASP, on the structure that r²SCAN+rVV10 gave: 2.48 eV, indirect, from a point near k = (0.47, 0, 0) to Γ. The least direct gap is 2.71 eV, at a point near k = (0.47, 0, 0). Here k is in the reciprocal axes of the conventional cell.", "Band gap in r²SCAN+rVV10 itself, by our DFT code in the ground state: 2.20 eV, indirect, from a point near k = (0.47, 0, 0) to a point near k = (0, 0, 0.72)."]}, "run_times": {"this_calculation": ["VASP, TASK ground state and band-edge search (16 atoms, 20 k-points): 18 min on 16 vCPUs (AMD EPYC)."]}}